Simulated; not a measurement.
{"formula": "LuCu2ScO2Se2", "space_group": "P4mm", "property": "relaxed structure and formation energy", "method": {"name": "r²SCAN", "program": "dft", "known_error": "On compounds other than oxides and halides in our tests, it missed measured formation enthalpies by 0.06 eV per atom and volumes by 1.6% on average. Its competing phases and elements may have used any of our builds. Put on one zero, their energies agreed within 0.13 meV per atom in nine of ten, but about one magnetic run in fifty ended in another state."}, "notes": ["A learned potential took the relaxation's first steps, and DFT finished it. No distortion of lower symmetry was looked for, except any that an order of spins or orbitals brings, so the crystal may be unstable against one.", "The hull is built from a list of measured and predicted phases of these elements, in the same method. Most of those were relaxed by a learned potential and then loosely by DFT, which in a few left the potential's cell as it was.", "In our tests the cohesive energies of 22 transition metals missed by 0.4 eV per atom on average, and a compound carries its elements' errors in proportion.", "A label such as Se1 counts that element's sites, in the structure's order.", "Our list of phases has no other structure of this formula, so none was compared.", "r²SCAN puts Cu's and Ag's filled d levels too high, so such a compound's gap is typically 0.6 to 1.1 eV too narrow, and can close."], "structure": {"cell": {"a": 3.741, "c": 8.732}, "sites": [["Lu", "1a", 0, 0, 0], ["Cu", "2c", 0.5, 0, 0.3781], ["Sc", "1b", 0.5, 0.5, 0.7607], ["O", "2c", 0.5, 0, 0.8695], ["Se", "1a", 0, 0, 0.565], ["Se", "1b", 0.5, 0.5, 0.1842]], "relaxed_in": "r²SCAN", "before_relaxation": {"source": "a calculated one from the Open Quantum Materials Database", "space_group": "P4mm", "cell": {"a": 3.738, "c": 8.701}, "sites": [["Lu", "1a", 0, 0, 0], ["Cu", "2c", 0.5, 0, 0.3778], ["Sc", "1b", 0.5, 0.5, 0.7598], ["O", "2c", 0.5, 0, 0.8716], ["Se", "1a", 0, 0, 0.5669], ["Se", "1b", 0.5, 0.5, 0.1845]]}}, "values": {"formation_energy_eV_per_atom": -2.063, "energy_above_hull_meV_per_atom": 54, "cohesive_energy_eV_per_atom": 5.42, "band_gap_eV": 1.49, "gap_is_direct": false, "least_direct_gap_eV": 1.67, "density_g_per_cm3": 7.3, "volume_Å3_per_atom": 15.27, "magnetic_order": "none", "dimensions_of_bonding": 3, "is_polar": true, "nearest_neighbours_Å": {"Sc–O": 2.1, "Lu–O": 2.19, "Cu–Se": 2.48}, "neighbours": {"Lu": "4 O at 2.19 Å and 4 Se at 3.10 Å [LuO₄Se₄ square antiprism; 1 more Se at 3.80 Å]", "Cu": "4 Se (2 at 2.48 and 2 at 2.52 Å) and 4 Cu at 2.65 Å [CuSe₄ tetrahedron, angles 96 to 116°]", "Sc": "4 O at 2.10 Å and 4 Se at 3.15 Å [1 more Se at 3.70 Å]", "O": "2 Sc at 2.10 Å and 2 Lu at 2.19 Å", "Se1": "4 Cu at 2.48 Å and 4 Sc at 3.15 Å", "Se2": "4 Cu at 2.52 Å and 4 Lu at 3.10 Å"}, "shortest_distances_of_other_pairs_Å": {"Lu–Sc": 3.37, "Lu–Lu": 3.74, "Sc–Sc": 3.74, "Lu–Cu": 3.79, "Cu–Sc": 3.83}, "lowest_mixture_of_other_formulas": [{"formula": "Lu2O2Se", "space_group": "P6_3/mmc", "share_of_atoms": 0.312, "formation_energy_eV_per_atom": -3.354, "structure_is_from": "our own calculations"}, {"formula": "Cu3Se2", "space_group": "P-42_1m", "share_of_atoms": 0.26, "formation_energy_eV_per_atom": -0.191, "structure_is_from": "the Materials Project"}, {"formula": "Sc2O3", "space_group": "Ia-3", "share_of_atoms": 0.208, "formation_energy_eV_per_atom": -3.857, "structure_is_from": "the Materials Project"}, {"formula": "CuScSe2", "space_group": "C2/m", "share_of_atoms": 0.167, "formation_energy_eV_per_atom": -1.293, "structure_is_from": "the Materials Project"}, {"formula": "Cu", "share_of_atoms": 0.052}], "energy_above_that_mixture_meV_per_atom": 54}, "notes_on_the_results": {"notes": ["Through its 4 O and 4 Se, Lu shares faces with 4 Lu, edges with 4 Cu and 4 Sc, and corners with 4 Lu and 8 Cu. Through its 4 Se, Cu shares edges with 2 Lu, 4 Cu and 2 Sc, and corners with 4 Lu, 4 Cu (Cu–Se–Cu 96 to 98°) and 4 Sc. Through its 4 O and 4 Se, Sc shares faces with 4 Sc, edges with 4 Lu and 4 Cu, and corners with 8 Cu and 4 Sc.", "The formation energy is relative to hcp Lu (ferromagnetic in r²SCAN, unlike the real metal; the moments lower that metal by about 25 meV per Lu atom), fcc Cu, hcp Sc (ferromagnetic in r²SCAN, unlike the real metal; the moments lower that metal by about 40 meV per Sc atom), O₂ molecules and trigonal Se.", "No moments survive from a start with parallel spins.", "The band gap is indirect, from Γ to a point near k = (0.48, 0.43, 0). The least direct gap lies at Γ. Here k is in the reciprocal axes of the conventional cell."]}, "run_times": {"relaxation_and_ground_state": ["The learned potential PET-MAD, first guess at the structure, which DFT may not use (8 atoms): 11 s on 4 vCPUs (AMD EPYC).", "r²SCAN single point, 2 runs (8 atoms): 10 s (294 k-points) and 14 s (72 k-points, spin-polarised) on 4 vCPUs.", "r²SCAN relaxation (8 atoms, 72 k-points, 6 steps): 20 s on 4 vCPUs (Intel Xeon).", "r²SCAN single point with band energies, 4 runs (8 atoms, 72 k-points): from 10 s (bands at 10 k-points) to 24 s (bands at 70 k-points) on 4 vCPUs (Intel Xeon), summing to 61 s.", "Together these used 7.7 vCPU-minutes."]}}